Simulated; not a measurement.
{"formula": "Ag2HgSnTeS3", "space_group": "Cm", "property": "Seebeck coefficient against doping and temperature", "of": {"carriers": "electrons"}, "method": {"name": "Boltzmann equation at a constant relaxation time, on r²SCAN's bands with spin–orbit coupling and without rVV10", "program": "The DFT code and BoltzTraP2 26.3.1", "known_error": "In our tests on six undoped semimetals at 300 K, it had the wrong sign in four, and missed the measured coefficients by 9 to 177 μV/K. In later tests with the DFT code on ScAs and WSi₂, whose bands overlap by over 1 eV, it had the right signs, and missed their small coefficients by up to 7 μV/K. In our tests on 18 doped crystals with gaps under 1 eV in r²SCAN, it missed 76 measured coefficients by 24 μV/K in the median, and nine in ten by under 100."}, "notes": ["BoltzTraP2 interpolated the bands from 492 k-points that symmetry leaves distinct, and misses further points near the edges by about 2 meV.", "The undoped values hang on the gap, and the coefficient above all on the assumption that electrons and holes have the same relaxation time.", "Each mass is that of one parabolic band with as many electrons and the same conductivity or Seebeck coefficient. Those are of the electrons alone, and count the undoped crystal's own among them.", "The values without an axis are for grains of all orientations side by side. In so low a symmetry the axes are the conductivity's principal ones, which are found anew at each doping and temperature.", "While one sign of carrier conducts, the coefficient depends on how the relaxation time changes with energy, and not on its length. The second set of values has scattering in proportion to the density of states, which in doped crystals missed measurements by more, nearly always falling short, and sometimes had the wrong sign.", "Doping only moves the Fermi level in the static crystal's bands, which is crude at 10²¹ per cm³. Phonon drag and polarons are left out, and whether the crystal can be so doped or so heated isn't calculated.", "The remaining notes are on the crystal's structure and ground state.", "The ground state's two gaps alone don't show whether spin–orbit coupling has inverted the bands.", "r²SCAN+rVV10 puts Cu's and Ag's filled d levels too high, so such a compound's gap is typically 0.6 to 1.1 eV too narrow, and can close."], "caution": "Some of these results are doubtful; see the notes after them.", "structure": {"cell": {"a": 8.44, "b": 8.132, "c": 7.344, "beta": 124.21}, "sites": [["Ag", "4b", 0, 0.204, 0], ["Hg", "2a", 0.4547, 0, 0.4688], ["Sn", "2a", 0.9543, 0, 0.4653], ["Te", "2a", 0.3462, 0, 0.7582], ["S", "2a", 0.8293, 0, 0.6902], ["S", "4b", 0.3541, 0.2622, 0.2224]], "relaxed_in": "r²SCAN+rVV10", "starting_structure": "a calculated one from the Open Quantum Materials Database"}, "values": {"net_doping_per_cm3": [1e+18, 1e+19, 1e+20, 1e+21], "seebeck_coefficient_microvolt_per_K": {"300 K": [-159, -65, -25, null], "600 K": [-83, -107, -53, null], "900 K": [-65, -90, -85, null]}, "seebeck_coefficient_with_scattering_by_density_of_states_microvolt_per_K": {"300 K": [-120, -19, 1, null], "600 K": [-90, -49, 4, null], "900 K": [-70, -57, 2, null]}, "seebeck_coefficient_by_axis_microvolt_per_K": {"best conducting": {"300 K": [-141, -61, -26, null], "600 K": [4, -85, -55, null], "900 K": [33, -23, -88, null]}, "second": {"300 K": [-169, -69, -24, null], "600 K": [-135, -121, -54, null], "900 K": [-128, -131, -87, null]}, "third": {"300 K": [-172, -65, -23, null], "600 K": [-154, -118, -50, null], "900 K": [-141, -132, -80, null]}}, "conductivity_over_relaxation_time_1e18_per_ohm_m_s": {"300 K": [0.31, 2.0, 11, null], "600 K": [1.2, 2.1, 11, null], "900 K": [2.6, 3.1, 10, null]}, "conductivity_over_relaxation_time_by_axis_1e18_per_ohm_m_s": {"best conducting": {"300 K": [0.36, 2.2, 12, null], "600 K": [1.4, 2.2, 12, null], "900 K": [3.3, 3.5, 11, null]}, "second": {"300 K": [0.29, 2.0, 11, null], "600 K": [1.1, 2.1, 11, null], "900 K": [2.5, 3.1, 10, null]}, "third": {"300 K": [0.29, 1.9, 9.9, null], "600 K": [0.96, 1.9, 9.6, null], "900 K": [2.1, 2.7, 9.2, null]}}, "undoped_seebeck_coefficient_microvolt_per_K": {"300 K": -131, "600 K": -73, "900 K": -61}, "undoped_seebeck_coefficient_with_scattering_by_density_of_states_microvolt_per_K": {"300 K": -192, "600 K": -95, "900 K": -71}, "undoped_seebeck_coefficient_by_axis_microvolt_per_K": {"best conducting": {"300 K": -26, "600 K": 25, "900 K": 39}, "second": {"300 K": -187, "600 K": -132, "900 K": -128}, "third": {"300 K": -234, "600 K": -158, "900 K": -142}}, "undoped_conductivity_over_relaxation_time_1e18_per_ohm_m_s": {"300 K": 0.14, "600 K": 1.1, "900 K": 2.6}, "undoped_conductivity_over_relaxation_time_by_axis_1e18_per_ohm_m_s": {"best conducting": {"300 K": 0.19, "600 K": 1.4, "900 K": 3.3}, "second": {"300 K": 0.13, "600 K": 1.0, "900 K": 2.4}, "third": {"300 K": 0.12, "600 K": 0.89, "900 K": 2.1}}, "undoped_carriers_of_each_sign_per_cm3": {"300 K": 4.4e+17, "600 K": 4.5e+18, "900 K": 1.4e+19}, "fermi_level_above_the_conduction_band_bottom_eV": {"300 K": [0.03, 0.16, 0.48, null], "600 K": [0.07, 0.14, 0.47, null], "900 K": [0.14, 0.17, 0.44, null]}, "conductivity_mass_in_electron_masses": {"300 K": [0.1, 0.14, 0.26, null], "600 K": [0.14, 0.15, 0.26, null], "900 K": [0.18, 0.18, 0.27, null]}, "seebeck_mass_in_electron_masses": {"300 K": [0.083, 0.1, 0.18, null], "600 K": [0.1, 0.11, 0.19, null], "900 K": [0.13, 0.13, 0.22, null]}, "highest_power_factor_over_relaxation_time_1e10_W_per_m_K2_s": {"300 K": 0.94, "600 K": 3.3, "900 K": 8.5}, "doping_at_that_power_factor_per_cm3": {"300 K": 3e+18, "600 K": 1e+20, "900 K": 1e+20}, "seebeck_coefficient_at_that_power_factor_microvolt_per_K": {"300 K": -114, "600 K": -52, "900 K": -83}, "with_a_coefficient_of_at_least_100_microvolt_per_K": {"highest_power_factor_over_relaxation_time_1e10_W_per_m_K2_s": {"600 K": 2.6, "900 K": 5.4}, "doping_at_that_power_factor_per_cm3": {"600 K": 1e+19, "900 K": 4e+19}, "seebeck_coefficient_at_that_power_factor_microvolt_per_K": {"600 K": -101, "900 K": -100}}, "gap_of_these_bands_eV": 0.14}, "ground_state": {"method": "r²SCAN+rVV10", "program": "dft", "energy_above_hull_meV_per_atom": 49, "magnetic_order": "none"}, "notes_on_the_results": {"notes": ["The undoped crystal's own electrons and holes change the coefficient by 10 μV/K or more up to 10¹⁸ per cm³ at 300 K, up to 10¹⁹ at 600 K and up to 10¹⁹ at 900 K, and the second set's often at heavier doping and lower temperature too. Those values hang on the gap, and on giving electrons and holes the same relaxation time. r²SCAN usually makes a gap too narrow. HSE06 gives these bands a gap of 0.66 eV.", "The bands have a gap of 0.14 eV, against a gap of 0.14 eV without spin–orbit coupling. A narrow gap or an overlap can change much with the method, and these results with it.", "Within 0.3 eV of their bottom, the conduction bands have minima at Γ (one valley).", "A null Seebeck coefficient at one doping is where the Fermi level would lie over 0.5 eV beyond the gap, which wasn't calculated.", "The highest power factor is sought among the dopings of 10¹⁷ to 10²¹ per cm³ that give the coefficient the carriers' own sign, and leave the Fermi level within 0.5 eV of the gap. At 600 and 900 K it is still rising at one of those limits. At 600 and 900 K its coefficient is under 100 μV/K in size, so the carriers' own conduction of heat would leave a poor thermoelectric."]}, "run_times": {"this_property": ["r²SCAN single point, 2 runs (8 atoms): 10 s (45 k-points) and 14 s (180 k-points) on 4 vCPUs (AMD EPYC).", "r²SCAN single point with band energies (8 atoms, 120 k-points, bands at 195 k-points): 13 s on 16 vCPUs (AMD EPYC).", "r²SCAN single point with band energies, 2 runs (8 atoms, 120 k-points): 11 s (bands at 21 k-points) and 42 s (bands at 5 k-points) on 4 vCPUs.", "r²SCAN+SOC single point with band energies, 4 runs (8 atoms, 100 k-points): from 22 s (bands at 32 k-points) to 78 s (bands at 260 k-points) on 16 vCPUs (AMD EPYC), summing to 3.2 min.", "BoltzTraP2, band interpolation and Boltzmann transport (8 atoms, 8 bands, 492 irreducible k-points): 16 s on 4 vCPUs (AMD EPYC).", "BoltzTraP2, band interpolation and search for valleys (8 atoms, 8 bands, 492 irreducible k-points): 15 s on 4 vCPUs (AMD EPYC).", "Together these used 62 vCPU-minutes."]}}